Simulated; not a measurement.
{"material": "amorphous Sr₀.₉Si₀.₁O₁.₁ on GaN", "family": "amorphous insulators on GaN and silicon carbide", "design": {"channel": "GaN", "host": "Sr", "guest": "Si", "share": 0.1, "nitrogen": 0}, "what": "one cell of amorphous Sr₀.₉Si₀.₁O₁.₁", "formula": "Sr44O54Si5", "method": "Quenched from the melt with the learned potential PET-MAD, which also gave the vibrations, and relaxed with its cell in r²SCAN (our DFT code). The gap with vibrations is from one snapshot, so its difference from the gap at rest is noisy. A gap is at Γ. It passes over one filled level for every 20 anions, and up to as many empty ones that are spread over fewer than ten atoms. Our DFT code is version 0.2.0, and VASP is version 6.6.1, in our patched build r10. PET-MAD gives forces in two ways, as the gradient of its energy and by a quicker direct prediction, which needn't agree with it. This cell was quenched with the gradient, and the glasses in the method's own check against measurements with the direct forces. The optical permittivity is from r²SCAN in VASP.", "check_against_measurements": {"summary": "Barriers for holes were compared with 18 photoemission values from three groups, mostly of simple oxides on GaN. A change of insulator within one group's values was 0.63 eV off, against 1.03 eV for predicting no change, but among the metal oxides alone it was hardly better than predicting no change. Barriers for electrons failed the same check (1.6 eV off, no better than no change), and oxynitrides, the interface's own dipole and the other properties are unchecked.", "properties": {"barrier for holes": {"bar": "missed, with an error in a change of 0.63 eV, where 0.5 was allowed and predicting no change gives 1.03", "least_change_taken_as_resolved": "0.65 eV"}}, "failed": {"barrier for electrons": "an error in a change of 1.63 eV, against a bar of 0.50 and 1.60 for predicting no change"}}, "known_limit": "Against 12 measured cases on GaN and SiC, ten of this method's conduction edges were within about 0.8 eV, as often high as low. MgO's was about 3 eV too low, and that of an oxide of Al and Ti 1.5 eV too high. So a change in the barrier for electrons between insulators was no better than predicting none.", "caveats": ["By our own rule, a cell is partly crystallised if its cations' strongest Bragg peak is over half a perfect crystal's. Glassy ones have 0.15 to 0.4 of it, and some lie between.", "The hybrid's gaps of these glasses can miss those of real films by about 2 eV either way. Silica's is 9.9 eV against a measured 8.9 (Afanas'ev and Stesmans, 2000), and MgO's barriers on GaN are 2.3 eV for holes and 0.1 for electrons, against a measured 1.2 and 2.8 (Supardan and colleagues, 2019)."], "quench_ps": 13.8, "partly_crystallised": false, "density_g_cm3": 4.345, "optical_permittivity_zz": 3.247, "gap_ev": {"r2scan": 3.119, "hse06": 4.032, "dielectric_dependent_pbe0": 5.256, "dielectric_dependent_pbe0_with_vibrations": 4.952}, "cations": {"Si": {"anions_around": 4.0, "median_bond_angstrom": 1.642}, "Sr": {"anions_around": 5.545, "median_bond_angstrom": 2.532}}, "largest_force_left_ev_angstrom": 0.239, "structure_from_learned_potential": {"lattice_angstrom": [[12.377, 0.0, 0.0], [0.0, 12.377, 0.0], [0.0, 0.0, 12.377]], "sites_fractional": [["O", 0.9094, 0.3969, 0.6795], ["O", 0.4246, 0.2679, 0.7009], ["Sr", 0.01, 0.9616, 0.7327], ["O", 0.4507, 0.6247, 0.4917], ["Sr", 0.0892, 0.4847, 0.0402], ["Sr", 0.7542, 0.1596, 0.0967], ["O", 0.0503, 0.0264, 0.3479], ["Sr", 0.0979, 0.117, 0.5134], ["O", 0.1848, 0.3344, 0.607], ["O", 0.7527, 0.5589, 0.3202], ["Sr", 0.2948, 0.0561, 0.2689], ["O", 0.021, 0.1541, 0.7558], ["Sr", 0.5085, 0.8946, 0.9847], ["Sr", 0.7937, 0.8835, 0.0442], ["O", 0.7539, 0.5959, 0.8391], ["Sr", 0.2784, 0.2919, 0.024], ["Sr", 0.7124, 0.9836, 0.5658], ["Sr", 0.8223, 0.4151, 0.2026], ["O", 0.7762, 0.3986, 0.9061], ["Sr", 0.8187, 0.7289, 0.7125], ["Sr", 0.3675, 0.4415, 0.5891], ["Sr", 0.3366, 0.6227, 0.1201], ["Sr", 0.2675, 0.9632, 0.9994], ["Si", 0.445, 0.6517, 0.3611], ["O", 0.7636, 0.5471, 0.0517], ["O", 0.8743, 0.1372, 0.9591], ["O", 0.7327, 0.9962, 0.1878], ["O", 0.2575, 0.6032, 0.6797], ["O", 0.6607, 0.8141, 0.6311], ["O", 0.4899, 0.5686, 0.0208], ["Sr", 0.666, 0.2338, 0.3457], ["O", 0.0756, 0.7253, 0.357], ["O", 0.621, 0.2961, 0.1569], ["Sr", 0.2246, 0.6793, 0.4983], ["O", 0.9885, 0.5019, 0.2068], ["O", 0.5342, 0.7466, 0.3331], ["O", 0.9103, 0.0246, 0.5573], ["O", 0.3139, 0.3814, 0.8424], ["O", 0.6148, 0.0458, 0.9484], ["O", 0.0937, 0.2905, 0.9847], ["Sr", 0.8484, 0.0203, 0.3395], ["Sr", 0.9054, 0.6805, 0.2572], ["Sr", 0.616, 0.4764, 0.4454], ["Si", 0.3055, 0.9794, 0.5831], ["O", 0.1234, 0.9079, 0.8855], ["O", 0.4951, 0.2835, 0.9065], ["O", 0.08, 0.4964, 0.5023], ["Sr", 0.0665, 0.5314, 0.6985], ["O", 0.8321, 0.8268, 0.3928], ["Sr", 0.9939, 0.8409, 0.4895], ["Sr", 0.4892, 0.1534, 0.0728], ["O", 0.0289, 0.7447, 0.6683], ["O", 0.2904, 0.8482, 0.5671], ["Sr", 0.769, 0.0461, 0.8336], ["Sr", 0.0479, 0.2031, 0.241], ["O", 0.3056, 0.0543, 0.4735], ["O", 0.7467, 0.5779, 0.5788], ["Sr", 0.5757, 0.9292, 0.2686], ["Sr", 0.3872, 0.3724, 0.2859], ["Si", 0.1473, 0.3811, 0.4902], ["O", 0.9535, 0.8033, 0.1143], ["O", 0.1947, 0.648, 0.9665], ["Sr", 0.6932, 0.7183, 0.4592], ["Si", 0.8153, 0.5234, 0.9318], ["O", 0.3497, 0.2124, 0.1902], ["O", 0.4223, 0.9956, 0.6445], ["Sr", 0.2171, 0.2043, 0.758], ["O", 0.633, 0.7809, 0.0555], ["Sr", 0.5003, 0.1081, 0.7969], ["Sr", 0.6247, 0.63, 0.1757], ["O", 0.5046, 0.4571, 0.7722], ["Sr", 0.4873, 0.1604, 0.5333], ["O", 0.3219, 0.6769, 0.3213], ["O", 0.1518, 0.0412, 0.1299], ["O", 0.4233, 0.9695, 0.1418], ["Sr", 0.0186, 0.7509, 0.9409], ["Sr", 0.1459, 0.5411, 0.3031], ["O", 0.945, 0.5403, 0.9164], ["O", 0.6788, 0.1329, 0.6844], ["Sr", 0.6011, 0.4103, 0.0039], ["O", 0.8613, 0.8722, 0.8467], ["Sr", 0.3413, 0.5785, 0.8549], ["O", 0.0788, 0.2922, 0.4208], ["O", 0.4869, 0.5467, 0.2915], ["O", 0.2013, 0.0174, 0.6558], ["O", 0.7506, 0.3342, 0.4879], ["O", 0.2554, 0.4224, 0.425], ["Sr", 0.0866, 0.8812, 0.2245], ["Sr", 0.8528, 0.2171, 0.6092], ["Sr", 0.4727, 0.7889, 0.641], ["Sr", 0.5896, 0.6723, 0.8993], ["O", 0.6195, 0.0585, 0.4143], ["Si", 0.4369, 0.3477, 0.8069], ["Sr", 0.7173, 0.4407, 0.7103], ["O", 0.427, 0.7721, 0.833], ["O", 0.2524, 0.4593, 0.1511], ["Sr", 0.9427, 0.3032, 0.8594], ["Sr", 0.22, 0.7931, 0.7565], ["Sr", 0.0534, 0.0922, 0.9641], ["O", 0.4973, 0.3265, 0.4416], ["Sr", 0.8819, 0.472, 0.4871], ["O", 0.8584, 0.2173, 0.2527], ["O", 0.3289, 0.1167, 0.9146]]}, "structure_after_r2scan": {"lattice_angstrom": [[12.165, -0.382, -0.601], [-0.382, 12.455, 0.537], [-0.601, 0.537, 12.32]], "sites_fractional": [["O", 0.8967, 0.3796, 0.6775], ["O", 0.4412, 0.2532, 0.706], ["Sr", 0.049, 0.9514, 0.7853], ["O", 0.4126, 0.5917, 0.4708], ["Sr", 0.041, 0.4721, 0.0226], ["Sr", 0.7821, 0.233, 0.0319], ["O", 0.0213, 0.0017, 0.3839], ["Sr", 0.0877, 0.1054, 0.5266], ["O", 0.1605, 0.3012, 0.6238], ["O", 0.7498, 0.5947, 0.3355], ["Sr", 0.3606, 0.0712, 0.287], ["O", 0.1296, 0.1017, 0.876], ["Sr", 0.4599, 0.8915, 0.9666], ["Sr", 0.7625, 0.9353, 0.007], ["O", 0.7136, 0.583, 0.8542], ["Sr", 0.2544, 0.298, 0.0327], ["Sr", 0.7205, 0.9941, 0.4999], ["Sr", 0.8133, 0.4388, 0.2245], ["O", 0.8143, 0.4274, 0.9773], ["Sr", 0.8411, 0.7088, 0.7395], ["Sr", 0.3571, 0.425, 0.5846], ["Sr", 0.3069, 0.6002, 0.0921], ["Sr", 0.2508, 0.0042, 0.0182], ["Si", 0.4158, 0.6442, 0.345], ["O", 0.7487, 0.5977, 0.0635], ["O", 0.8471, 0.113, 0.8982], ["O", 0.6884, 0.0602, 0.119], ["O", 0.2607, 0.5678, 0.6702], ["O", 0.7005, 0.8387, 0.6235], ["O", 0.4803, 0.5791, 0.0237], ["Sr", 0.6043, 0.249, 0.3102], ["O", 0.0522, 0.7384, 0.3771], ["O", 0.6617, 0.3242, 0.1447], ["Sr", 0.2293, 0.6826, 0.5092], ["O", 0.9745, 0.562, 0.1863], ["O", 0.5142, 0.7393, 0.334], ["O", 0.926, 0.0503, 0.6234], ["O", 0.3901, 0.3368, 0.8926], ["O", 0.6149, 0.9198, 0.8496], ["O", 0.0617, 0.2965, 0.9697], ["Sr", 0.8601, 0.0238, 0.2562], ["Sr", 0.8842, 0.7189, 0.2503], ["Sr", 0.6082, 0.4798, 0.4451], ["Si", 0.3008, 0.9689, 0.5914], ["O", 0.1694, 0.8475, 0.9355], ["O", 0.5949, 0.2813, 0.8761], ["O", 0.077, 0.4822, 0.5072], ["Sr", 0.0814, 0.5188, 0.7167], ["O", 0.7868, 0.8664, 0.3773], ["Sr", 0.9697, 0.8426, 0.5016], ["Sr", 0.5136, 0.1547, 0.0644], ["O", 0.0272, 0.7135, 0.6672], ["O", 0.3137, 0.8417, 0.5799], ["Sr", 0.7843, 0.9903, 0.7525], ["Sr", 0.0916, 0.2402, 0.2669], ["O", 0.2888, 0.0467, 0.4772], ["O", 0.7358, 0.5697, 0.5924], ["Sr", 0.5832, 0.9185, 0.2391], ["Sr", 0.3549, 0.3765, 0.2967], ["Si", 0.1106, 0.3568, 0.5047], ["O", 0.9485, 0.8988, 0.1399], ["O", 0.1948, 0.5692, 0.9153], ["Sr", 0.6773, 0.7244, 0.4702], ["Si", 0.8048, 0.5571, 0.9596], ["O", 0.4074, 0.2397, 0.189], ["O", 0.412, 0.0136, 0.6658], ["Sr", 0.2809, 0.1457, 0.7651], ["O", 0.6178, 0.8131, 0.0858], ["Sr", 0.5654, 0.1031, 0.7941], ["Sr", 0.6044, 0.6422, 0.1844], ["O", 0.511, 0.4482, 0.7503], ["Sr", 0.4901, 0.1547, 0.5362], ["O", 0.2913, 0.676, 0.2956], ["O", 0.176, 0.0911, 0.1734], ["O", 0.4169, 0.9789, 0.1418], ["Sr", 0.0046, 0.7688, 0.0057], ["Sr", 0.1262, 0.5484, 0.3096], ["O", 0.9206, 0.6133, 0.9238], ["O", 0.6733, 0.1242, 0.6265], ["Sr", 0.59, 0.4341, 0.0012], ["O", 0.889, 0.8548, 0.8642], ["Sr", 0.3723, 0.549, 0.8384], ["O", 0.0091, 0.2797, 0.4508], ["O", 0.4525, 0.5486, 0.2731], ["O", 0.1943, 0.9829, 0.6607], ["O", 0.7511, 0.3581, 0.4129], ["O", 0.2063, 0.3641, 0.417], ["Sr", 0.117, 0.9094, 0.2739], ["Sr", 0.8358, 0.2392, 0.5575], ["Sr", 0.507, 0.8414, 0.6846], ["Sr", 0.6055, 0.7124, 0.9238], ["O", 0.564, 0.0629, 0.3787], ["Si", 0.4825, 0.3279, 0.806], ["Sr", 0.7229, 0.4337, 0.7439], ["O", 0.42, 0.748, 0.833], ["O", 0.2032, 0.4303, 0.1611], ["Sr", 0.9892, 0.2364, 0.8038], ["Sr", 0.2183, 0.7487, 0.7868], ["Sr", 0.0126, 0.1055, 0.036], ["O", 0.484, 0.329, 0.4463], ["Sr", 0.8759, 0.5052, 0.4977], ["O", 0.9246, 0.1985, 0.1755], ["O", 0.407, 0.0742, 0.9116]]}, "run_times": ["r²SCAN and HSE06 on the channel's crystal in our DFT code (4 atoms): 11 s on 16 vCPUs (Intel Xeon).", "melt and quench of the insulator on the channel with PET-MAD, 10 runs (284 atoms): 746 to 1,723 s each on 16 vCPUs (AMD EPYC, Intel Xeon).", "r²SCAN relaxation of the stack in our DFT code, 10 runs (374 atoms): 569 to 1,271 s each on 16 vCPUs (AMD EPYC, Intel Xeon).", "melt, quench and vibrations of the glass with PET-MAD, on its energy's gradient, 6 runs (103 atoms): 3,104 to 3,856 s each on 4 vCPUs (AMD EPYC).", "r²SCAN relaxation of the glass in our DFT code, 6 runs (103 atoms): 113 to 494 s each on 16 vCPUs (AMD EPYC).", "levels of the glass in our DFT code, once with HSE06 and twice with dielectric-dependent PBE0, 6 runs (103 atoms): 228 to 914 s each on 16 vCPUs (AMD EPYC, Intel Xeon)."]}